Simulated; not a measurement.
{"formula": "YPdF5", "space_group": "P-1", "property": "orbital make-up of the electronic states", "method": {"name": "r²SCAN, with Löwdin's projections of the states", "program": "our DFT code", "known_error": "In our tests on 61 crystals, our DFT code and VASP agreed within 0.05 eV on a centre and 1 point on a share nine times in ten, but another choice of orbitals often changes a share by 10 to 60% of itself, and typically moves a centre by 0.1 eV, or by 0.3 for an early metal's d and 0.7 for a metal's p."}, "notes": ["Our DFT code projects the states on free atoms' orbitals, made orthogonal by Löwdin's method, and our own script averages over energy, so counts and shares are approximate.", "A shell's centre is the mean energy of the middle 80% of its filled states, over all its element's atoms, and its marks are the means around their 10% and 90% points. Its count includes its share of the bonds, so a formally empty shell has one too.", "What a shell has below the lowest energy that is counted, as in the 2s bands of N, O and F, is left out, so its count can be short.", "Energies are from the valence-band top, and states are counted down to −12 eV. A shell may have gaps between its marks, so its centre is a mean and needn't be a level. Weight in a distant band can pull a mark far out, and the centre too.", "The shares of the highest filled and the lowest empty state are means over any states that are degenerate with them. Those within 0.3 eV can differ, since a flatter band nearby can outweigh that state.", "The rest of the states lies in shells that aren't named, such as most elements' outer s, or in no orbital, as between the atoms. Most metals' empty p shells aren't projected on, so their neighbours' counts and shares take in part of that weight.", "The d shell of Y is wide enough to take in part of the neighbours' states, so its weight in the filled states can be too high.", "The remaining notes are on the crystal's structure and ground state.", "In our tests on compounds of Rh, Ir, Pd, Pt or Au with oxygen or a halogen, the gap in r²SCAN was typically 30 to 50% narrower than HSE06's, which may itself be too wide."], "values": {"filled_shells": {"Y 4d": {"electrons_per_atom": 0.9, "centre_eV": -4.72, "lower_mark_eV": -6.0, "upper_mark_eV": -2.9}, "Pd 4d": {"electrons_per_atom": 8.4, "centre_eV": -1.12, "lower_mark_eV": -5.5, "upper_mark_eV": -0.1}, "F 2p": {"electrons_per_atom": 5.6, "centre_eV": -4.18, "lower_mark_eV": -5.7, "upper_mark_eV": -2.9}}, "shares_within_0.3_eV_of_the_valence_band_top_percent": {"Pd 4d": 82, "F 2p": 9, "Y 4d": 1, "the rest": 8}, "shares_within_0.3_eV_of_the_conduction_band_bottom_percent": {"Pd 4d": 64, "F 2p": 27, "Y 4d": 3, "the rest": 6}, "shares_of_the_highest_filled_state_percent": {"Pd 4d": 80, "F 2p": 13, "the rest": 7}, "shares_of_the_lowest_empty_state_percent": {"Pd 4d": 64, "F 2p": 22, "Y 4d": 7, "the rest": 7}}, "structure": {"cell": {"a": 4.328, "b": 5.087, "c": 5.772, "alpha": 91.44, "beta": 99.2, "gamma": 112.87}, "sites": [["Y", "1a", 0, 0, 0], ["Pd", "1g", 0, 0.5, 0.5], ["F", "1d", 0.5, 0, 0], ["F", "2i", 0.1351, 0.3835, 0.8107], ["F", "2i", 0.1772, 0.252, 0.3438]], "relaxed_in": "r²SCAN", "starting_structure": "a calculated one from the Alexandria database"}, "ground_state": {"method": "r²SCAN", "program": "our DFT code", "energy_above_hull_meV_per_atom": 117, "magnetic_order": "none"}, "run_times": {"this_property": ["Our DFT code, r²SCAN single point with density of states (7 atoms, 210 k-points, 1,680-point k-mesh for the density of states): 20 s on 16 vCPUs (AMD EPYC)."]}}